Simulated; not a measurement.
{"formula": "Y6CoRh", "space_group": "Pmn2_1", "property": "relaxed structure and formation energy", "method": {"name": "r²SCAN", "program": "dft", "known_error": "On magnetic metals in our tests, it missed measured formation enthalpies by 0.08 eV per atom and volumes by 2% on average. Its competing phases and elements may have used any of our builds. Put on one zero, their energies agreed within 0.13 meV per atom in nine of ten, but about one magnetic run in fifty ended in another state."}, "notes": ["A learned potential took the relaxation's first steps, and DFT finished it. No distortion of lower symmetry was looked for, except any that an order of spins or orbitals brings, so the crystal may be unstable against one.", "The hull is built from a list of measured and predicted phases of these elements, in the same method. Most of those were relaxed by a learned potential and then loosely by DFT, which in a few left the potential's cell as it was.", "In our tests the cohesive energies of 22 transition metals missed by 0.4 eV per atom on average, and a compound carries its elements' errors in proportion.", "The states at the Fermi level are averaged over about 0.1 eV.", "A label such as Y1 counts that element's sites, in the structure's order.", "The crystal's relaxation began in space group Pmc2_1 with 16 atoms in the primitive cell, and didn't keep that symmetry.", "The formation energy is relative to hcp Y (ferromagnetic in r²SCAN, unlike the real metal; the moments lower that metal by about 40 meV per Y atom), ferromagnetic fcc Co (lower in r²SCAN than its usual form) and fcc Rh.", "r²SCAN puts the magnetic metals Cr, Fe and Co too low in energy beside many of their compounds, so one that has been made can seem unstable, most of all where that element is among its competing phases. In our tests, the formation energies of CoSb, Co₂P, Zr₂Co, HfCo₂, FeGe, FeSi and Cr₃Si lay about 0.1 to 0.2 eV per atom above measured ones, but those of Pt's alloys with Cr or Fe (CrPt₃, FePt, FePt₃ and Fe₃Pt) lay about as far below.", "r²SCAN can give a metal moments that are too large, or that the real one lacks, and can choose the wrong order."], "values": {"formation_energy_eV_per_atom": -0.272, "energy_above_hull_meV_per_atom": 17, "cohesive_energy_eV_per_atom": 4.63, "band_gap_eV": 0.0, "states_at_fermi_level_per_eV_per_atom": 1.0, "unenhanced_sommerfeld_coefficient_mJ_per_K2_per_mol_of_atoms": 2.35, "density_g_per_cm3": 5.38, "volume_Å3_per_atom": 26.82, "magnetic_order": "ferrimagnetic", "kind_of_order_is_decided_in_this_method": true, "net_moment_μB_per_formula_unit": 0.54, "dimensions_of_bonding": 3, "is_polar": true, "nearest_neighbours_Å": {"Y–Co": 2.67, "Y–Rh": 2.72}, "neighbours": {"Y1": "2 Co at 2.67 and 2.82 Å (141° apart) and 6 Y (2 at 3.50, 2 at 3.57 and 2 at 3.59 Å)", "Y2": "2 Co at 2.71 and 2.79 Å (138° apart) and 9 Y at 3.53 to 3.74 Å", "Y3 and Y4": "2 Co at 2.79 to 2.87 Å (101 to 102° apart), 10 Y at 3.42 to 3.75 Å and 1 Rh at 3.29 to 3.56 Å", "Y5 and Y6": "2 Rh at 2.79 to 2.92 Å (98 to 99° apart), 1 Co at 3.33 to 3.35 Å and 10 Y at 3.53 to 3.74 Å", "Y7": "2 Rh at 2.72 and 2.84 Å (139° apart) and 11 Y at 3.53 to 3.90 Å [1 more Rh at 3.89 Å]", "Co1 and Co2": "8 Y (6 at 2.67 to 2.87 and 2 at 3.33 to 3.35 Å)", "Rh": "8 Y (6 at 2.72 to 2.92 and 2 at 3.29 to 3.56 Å)"}, "lowest_mixture_of_other_formulas": [{"formula": "Y3Rh", "space_group": "Pnma", "share_of_atoms": 0.5, "formation_energy_eV_per_atom": -0.52, "structure_is_from": "the Materials Project"}, {"formula": "YCo", "space_group": "R-3m", "share_of_atoms": 0.25, "formation_energy_eV_per_atom": -0.116, "structure_is_from": "the Materials Project"}, {"formula": "Y", "share_of_atoms": 0.25}], "energy_above_that_mixture_meV_per_atom": 17}, "structure": {"cell": {"a": 19.136, "b": 6.346, "c": 7.067}, "sites": [["Y", "2a", 0, 0.1, 0], ["Y", "2a", 0, 0.8806, 0.4904], ["Y", "4b", 0.0892, 0.5604, 0.1261], ["Y", "4b", 0.0902, 0.419, 0.6254], ["Y", "4b", 0.157, 0.0651, 0.277], ["Y", "4b", 0.1567, 0.9161, 0.7823], ["Y", "4b", 0.2496, 0.3891, 0.9139], ["Co", "2a", 0, 0.2867, 0.3381], ["Co", "2a", 0, 0.6955, 0.8353], ["Rh", "4b", 0.2443, 0.1991, 0.5688]], "relaxed_in": "r²SCAN", "before_relaxation": {"source": "a guess, made by putting other elements into another crystal's structure, and relaxing or resizing it with learned potentials", "space_group": "Pmc2_1", "cell": {"a": 9.497, "b": 6.315, "c": 7.079}, "sites": [["Y", "2a", 0, 0.1081, 0], ["Y", "2b", 0.5, 0.3886, 0.0852], ["Y", "4c", 0.1782, 0.4313, 0.3738], ["Y", "4c", 0.3125, 0.0737, 0.7191], ["Co", "2a", 0, 0.2883, 0.6609], ["Rh", "2b", 0.5, 0.1968, 0.4305]]}}, "notes_on_the_results": {"notes": ["Another structure of this formula, one built by analogy with a form of Y₆CoNi, in space group Pmc2_1, lies 1 meV per atom above the crystal, which counts as a tie, and has nearly the same volume."]}, "run_times": {"relaxation_and_ground_state": ["The learned potential PET-OMat, first guess at the structure, which DFT may not use (16 atoms): 9 s on 4 vCPUs (AMD EPYC).", "r²SCAN single point, 2 runs (16 atoms): 35 s (96 k-points, light settings) and 55 s (24 k-points, spin-polarised) on 4 vCPUs (AMD EPYC).", "r²SCAN single point, 20 runs (spin-polarised): from 45 s (16 atoms, 96 k-points, light settings) to 6.9 min (32 atoms, 75 k-points, light settings) on 16 vCPUs (AMD EPYC), summing to 44 min.", "r²SCAN relaxation, 3 runs (spin-polarised): from 1.8 min (16 atoms, 96 k-points, 5 steps) to 5.2 min (16 atoms, 96 k-points, 8 steps) on 16 vCPUs (AMD EPYC), summing to 11 min.", "r²SCAN single point, with its SCF unconverged (32 atoms, 48 k-points, spin-polarised, light settings): 16 min on 16 vCPUs (AMD EPYC).", "r²SCAN single point (32 atoms, 48 k-points, spin-polarised, light settings): 11 min on 32 vCPUs (Intel Xeon).", "r²SCAN single point with band energies (32 atoms, 120 k-points, bands at 90 k-points, spin-polarised): 6.1 min on 16 vCPUs (AMD EPYC).", "Together these used 27 vCPU-hours."]}}